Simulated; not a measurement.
{"fragment": "Mo(NH)F", "formula": "MoHNF", "face": "β-Mo₂N(001)", "about": "Part of a network of reactions for the thermal atomic layer deposition of Mo2N on itself. The slab was cut from the crystal at rev-vdW-DF2's lattice (a = 4.244, c = 7.987 Å), and is 10.3 Å thick, with its lowest 67% of atoms held and Mo and N outermost. In rev-vdW-DF2 it had the lowest surface energy of 12 endings with the film's own formula, of 8 low-index faces that aren't polar, each in its smallest cell. In rev-vdW-DF2's tests of this slab with Cl, CO and an adatom, a finer k-mesh than the energies' moved an energy of adsorption by up to 0.03 eV (1.3%), a wider cell (where the site was the same) by 0.01 eV (0.4%), and more held layers by 0.01 eV (0.6%), where the percentages are of those energies' mean size. In rev-vdW-DF2 3.5% of the bulk crystal's phonon modes are imaginary, down to 125i cm⁻¹, so it may distort, though this slab didn't. By that functional's static energies this ending would take up more N wherever the film is stable, so a lone fragment here binds to a face that would probably be partly covered. Vibrations are taken on a rigid slab, so by the reduced mass the stretch of a bond to one of its N, other than H's, can be a quarter or more too low. The film is taken to be this form of the crystal, though it may grow in another, or be amorphous.", "method": "Plane-wave PAW DFT. rev-vdW-DF2 made the structures and vibrations, from starts that learned potentials proposed, and r²SCAN+rVV10, optB88-vdW and RPBE are single points on those structures. optB88-vdW is close kin to rev-vdW-DF2, so their agreement shows little, and RPBE has no dispersion, so it binds large fragments too weakly. A star marks what is adsorbed. Each fragment is alone in its cell on a clean face, where a film that grows is crowded and rough. Energies are electronic, with no zero-point energy unless they say so. The slab is Mo72N36, with its lowest 72 atoms held, in a cell of 1.08 nm² by 27.5 Å, with a dipole correction. Its k-mesh is 2×2 shifted for structures and 3×3 shifted for energies, which are extrapolated from a Gaussian smearing of 0.2 eV. Each energy had a search for lower electronic states. rev-vdW-DF2's also tested for a magnet, and the other methods have spin only where it found one. Free molecules and solids were relaxed in rev-vdW-DF2 too, in cells and meshes of their own, and each method has one cutoff for them and the slab. Atoms count as bonded within 1.22 times the sum of their covalent radii plus 0.1 Å, and hollows of different stacking aren't told apart. Wavenumbers are with the slab held still, so by the reduced mass the stretch of a bond to one of its atoms is too low, by up to about half where that atom is much the lighter.", "search": "The learned potential PET-MAD relaxed 112 starts, which were made by docking it at random sites. It then tried 64 changes to the lowest. Another learned potential relaxed 144 more starts. DFT relaxed 4 of the proposed structures.", "known_errors": ["Against 9 binding energies of H, O and small molecules on Ru, Rh and Ir, derived from measurements, the mean absolute error was 0.33 eV (29% of the mean size) in rev-vdW-DF2, 0.49 (43%) in r²SCAN+rVV10, 0.33 (29%) in optB88-vdW and 0.29 (25%) in RPBE. In rev-vdW-DF2, all of them were too strong. RPBE's error is mostly that of NH₃ and two alkanes, which it binds too weakly or not at all. In rev-vdW-DF2, 7 differences between them of over 0.2 eV (0.61 on average) were 25% off, and 100% had the right sign. So rev-vdW-DF2 missed our pass mark (0.2 eV and 25%, with differences under 50% off and 85% right in sign). Trends between faces are barely tested. No measured case had a halogen, a precursor or a large ligand, or was on Mo or a compound.", "In all 26 whole reactions that were checked against tabulated enthalpies (of metal halides, carbonyls and RuO₄), all four methods put the way from the gaseous precursor to the film too far uphill, by a mean 1.6 to 1.9 eV a molecule (47% to 57% of the mean size). Their spread doesn't show this error, and how it's shared among the steps is unknown.", "A random 75 early fragments were searched again, about three times as hard and from another seed. In rev-vdW-DF2 that found a state over 0.1 eV lower (3% of a mean formation energy) in 6 of them, by at most 0.8 eV. The larger ones among them had had about 50 to 65 starts on PET-MAD, where later ones have 112."], "formation_energy_eV": {"reaction": "Mo(solid) + HF(g) + NH3(g) → Mo(NH)F* + 1.5 H2(g)", "rev-vdW-DF2": -1.44, "r²SCAN+rVV10": -1.54, "optB88-vdW": -1.63, "RPBE": -0.65, "range": "0.98 eV, 75% of their mean size (0.19 eV without RPBE)", "signs": "agree"}, "in_rev-vdW-DF2": {"bonded": "Mo to 4 Mo; F to 1 Mo; N to 1 Mo", "bonds_to_the_slab_Å": {"Mo1–Mo(s)": [2.65, 2.65, 2.76, 2.82], "F2–Mo(s)": [2.18], "N3–Mo(s)": [2.07]}, "own_bonds_Å": {"Mo1–F2": 2.01, "Mo1–N3": 1.86, "N3–H4": 1.02}, "bader_charge_e": -0.69, "bader_charges_e": {"Mo1": 0.81, "F2": -0.7, "N3": -1.18, "H4": 0.38}, "work_function_eV": {"clean": 4.15, "with_it": 3.93}, "d_band_centre_of_the_bonded_atoms_when_clean_eV": -0.3, "largest_move_of_a_slab_atom_Å": 0.15, "wavenumbers_cm-1": "105 128 175 197 218 260 412 473 504 645 748 3430", "poses_and_their_eV_above_it_on_the_structures_mesh": [["Mo to 4 Mo; F to 1 Mo; N to 1 Mo", 0.0], ["Mo to 4 Mo; F to 1 Mo; N to 1 Mo", 0.15], ["Mo to 4 Mo and 1 N; N to 2 Mo", 0.29], ["Mo to 4 Mo; N to 2 Mo", 0.31]], "structure_Å": "Mo1 0.00 0.00 1.54; F2 1.40 1.39 1.88; N3 -1.31 -1.29 1.80; H4 -1.82 -1.81 2.52; Mo(s) 1.52 1.51 -0.29; Mo(s) -1.50 -1.49 -0.25; Mo(s) 1.40 -1.40 -0.21; Mo(s) -1.40 1.42 -0.21"}, "run_times": ["a search for a fragment's poses with the learned potential PET-MAD (112 atoms): 628 s on 16 vCPUs (AMD EPYC).", "relaxations with a learned potential, and not DFT (112 atoms): 23 s on one shared H100.", "rev-vdW-DF2 relaxation of a slab, 5 runs (108 to 112 atoms): 56 to 622 s each on 16 vCPUs (AMD EPYC, Intel Xeon).", "rev-vdW-DF2 single point on a slab, with a search for lower electronic states, 3 runs (108 to 112 atoms): 31 to 1,487 s each on 16 vCPUs (AMD EPYC, Intel Xeon).", "r²SCAN+rVV10 single point on a slab, with a search for lower electronic states, 2 runs (108 to 112 atoms): 227 to 461 s each on 16 vCPUs (AMD EPYC, Intel Xeon).", "optB88-vdW single point on a slab, with a search for lower electronic states, 2 runs (108 to 112 atoms): 95 to 107 s each on 16 vCPUs (AMD EPYC, Intel Xeon).", "RPBE single point on a slab, with a search for lower electronic states, 2 runs (108 to 112 atoms): 122 to 218 s each on 16 vCPUs (Intel Xeon).", "rev-vdW-DF2 force constants of an adsorbate by finite differences in the DFT code (112 atoms): 1,350 s on 16 vCPUs (Intel Xeon)."]}